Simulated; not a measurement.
{"formula": "LiPr4CuO8", "space_group": "Cmmm", "property": "relaxed structure and formation energy", "method": {"name": "r²SCAN", "program": "our DFT code", "known_error": "On compounds of trivalent lanthanides with 4f in the core in our tests, it missed measured volumes by 1.5% and five formation enthalpies by 0.1 eV per atom on average. Its competing phases and elements may have used any of our builds. Put on one zero, their energies agreed within 0.13 meV per atom in nine of ten, but about one magnetic run in fifty ended in another state."}, "notes": ["A learned potential took the relaxation's first steps, and DFT finished it. No distortion of lower symmetry was looked for, except any that an order of spins or orbitals brings, so the crystal may be unstable against one.", "The hull is built from a list of measured and predicted phases of these elements, in the same method. Most of those were relaxed by a learned potential and then loosely by DFT, which in a few left the potential's cell as it was.", "A label such as Pr1 counts that element's sites, in the structure's order.", "The formation energy is relative to bcc Li, double hcp Pr, fcc Cu and O₂ molecules.", "Our list of phases has no other structure of this formula, so none was compared.", "Pr is calculated as trivalent, with its 4f electrons held in the core, so their moment and levels are left out. Its PAW file is pslibrary's, regenerated with an added f projector that was set by agreement with VASP.", "Holding 4f in the core leaves false steps in formation energy from one lanthanide to the next. In our tests against measurement, and relative to La₂O₃, the sesquioxides in plain r²SCAN are bound too weakly by 0.4 eV for each Pr, 0.25 for Nd and 0.1 for Sm, and too strongly by up to 0.1 for Tb to Er and 0.2 for Tm. Gd's and Lu's, with 4f in the valence, are 0.15 and 0.2 too weak on that scale. The steps are smaller in alloys. The energy above the hull mostly cancels these steps. A frozen 4f shell overstates the lanthanides' contraction. In our r²SCAN tests against measured cells, insulators' volumes were typically 2% too large with Pr or Nd and 1 to 2% too small with Dy to Tm, against 0.5% too large with Y, La or Lu. Pr's filled 4f level can really lie above the anions' bands, and narrow the gap greatly. Pr₂O₃'s measured optical gap is 3.9 eV (quoted by Boust et al., arXiv:2110.00400), while in our test HSE06 gave 5.3 with Pr's 4f shell frozen.", "In our tests on oxides and fluorides of Cu or Ag that is beyond divalent, the gap in r²SCAN was typically 45 to 65% narrower than HSE06's, which may itself be too wide."], "values": {"formation_energy_eV_per_atom": -2.945, "energy_above_hull_meV_per_atom": 0, "band_gap_eV": 1.19, "gap_is_direct": false, "least_direct_gap_eV": 1.32, "density_g_per_cm3": 7.15, "volume_Å3_per_atom": 12.65, "magnetic_order_without_4f_moments": "none", "dimensions_of_bonding": 3, "is_polar": false, "nearest_neighbours_Å": {"Cu–O": 1.8, "Li–O": 1.88, "Pr–O": 2.35}, "neighbours": {"Li": "6 O (4 at 1.88 and 2 at 2.32 Å) [LiO₆ octahedron, uneven bonds]", "Pr1 and Pr2": "9 O at 2.35 to 2.67 Å", "Cu": "6 O (4 at 1.80 and 2 at 2.40 Å) [CuO₄ square]", "O1": "1 Li at 2.32 Å and 5 Pr (1 at 2.41 and 4 at 2.65 Å)", "O2": "5 Pr (1 at 2.35 and 4 at 2.67 Å) and 1 Cu at 2.40 Å", "O3": "1 Cu at 1.80 Å, 1 Li at 1.88 Å and 4 Pr (2 at 2.57 and 2 at 2.58 Å)"}, "shortest_distances_of_other_pairs_Å": {"Li–Pr": 3.16, "Pr–Cu": 3.16, "Pr–Pr": 3.57, "Li–Cu": 3.68}, "lowest_mixture_of_other_formulas": [{"formula": "Pr2O3", "space_group": "Ia-3", "share_of_atoms": 0.595, "formation_energy_eV_per_atom": -3.548, "structure_is_from": "the Materials Project"}, {"formula": "PrCuO3", "space_group": "R-3c", "share_of_atoms": 0.238, "formation_energy_eV_per_atom": -2.201, "structure_is_by_analogy": true}, {"formula": "Li3CuO3", "space_group": "P4_2/mnm", "share_of_atoms": 0.167, "formation_energy_eV_per_atom": -1.626, "structure_is_from": "the Materials Project"}], "energy_above_that_mixture_meV_per_atom": -37}, "structure": {"cell": {"a": 5.207, "b": 13.078, "c": 5.201}, "sites": [["Li", "2a", 0, 0, 0], ["Pr", "4i", 0, 0.3616, 0], ["Pr", "4j", 0, 0.1367, 0.5], ["Cu", "2c", 0.5, 0, 0.5], ["O", "4i", 0, 0.1774, 0], ["O", "4j", 0, 0.3166, 0.5], ["O", "8o", 0.2564, 0, 0.255]], "relaxed_in": "r²SCAN", "before_relaxation": {"source": "a calculated one, made by putting other elements into a structure from the Materials Project or the Crystallography Open Database and relaxing it with the learned potential PET-OMat", "space_group": "Cmmm", "cell": {"a": 5.253, "b": 13.08, "c": 5.247}, "sites": [["Li", "2a", 0, 0, 0], ["Pr", "4i", 0, 0.3614, 0], ["Pr", "4j", 0, 0.1366, 0.5], ["Cu", "2c", 0.5, 0, 0.5], ["O", "4i", 0, 0.1782, 0], ["O", "4j", 0, 0.3156, 0.5], ["O", "8o", 0.2552, 0, 0.2537]]}}, "notes_on_the_results": {"notes": ["Through its 6 O, Li shares faces with 8 Pr, and corners with 2 Pr and 4 Cu. Through its 9 O, Pr1 shares faces with 2 Li, 5 Pr and 2 Cu, edges with 4 Pr, and corners with 1 Li and 8 Pr. Through its 9 O, Pr2 shares faces with 2 Li, 5 Pr and 2 Cu, edges with 4 Pr, and corners with 8 Pr and 1 Cu. Through its 6 O, Cu shares faces with 8 Pr, and corners with 4 Li and 2 Pr.", "No moments survive from a start with parallel spins.", "The band gap is indirect, from a point near k = (0.17, 1, 0.5) to a point near k = (0.45, 0.01, 0.5). The least direct gap lies at a point near k = (0.38, 1, 0.5). Here k is in the reciprocal axes of the conventional cell."]}, "run_times": {"relaxation_and_ground_state": ["The learned potential PET-OMat, first guess at the structure, which DFT may not use (14 atoms): 7 s on 4 vCPUs (Intel Xeon).", "Our DFT code, r²SCAN single point, 2 runs (14 atoms): 15 s (75 k-points, spin-polarised) and 18 s (200 k-points) on 4 vCPUs (Intel Xeon).", "Our DFT code, r²SCAN relaxation (14 atoms, 75 k-points, 6 steps): 20 s on 4 vCPUs (Intel Xeon).", "Our DFT code, r²SCAN single point with band energies, 2 runs (14 atoms, 75 k-points): 13 s (bands at 20 k-points) and 23 s (bands at 64 k-points) on 4 vCPUs (Intel Xeon).", "Together these used 6.4 vCPU-minutes."]}}